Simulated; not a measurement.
{"formula": "Cs3Ge2H4", "space_group": "C2/c", "property": "Bader charges", "method": {"name": "r²SCAN+rVV10, with Bader's analysis of the density", "program": "our DFT code", "known_error": "In our tests on over 100 crystals, our DFT code's and VASP's mean charges of an element differed by 0.01 e in the median, and by about 0.3 e at most, in perchlorates, where our DFT code's match a calculation with all the electrons."}, "notes": ["Sites are numbered by element in the order of the structure's list, and are given only where an element's atoms differ by 0.05 e or more.", "A Bader charge is not an oxidation state: in a salt it's usually smaller, and in an alloy it also counts how the atoms share the space.", "Our own script averages the atoms' charges, and gives any maximum of the density on a bond between two like atoms of a non-metal or metalloid to those atoms."], "caution": "Some of these results are doubtful; see the notes after them.", "structure": {"cell": {"a": 13.236, "b": 9.542, "c": 9.732, "beta": 106.18}, "sites": [["Cs", "4e", 0, 0.0849, 0.25], ["Cs", "8f", 0.1631, 0.4446, 0.6737], ["Ge", "8f", 0.1578, 0.1969, 0.9819], ["H", "8f", 0.0967, 0.3424, 0.9306], ["H", "8f", 0.1474, 0.1555, 0.8184]], "relaxed_in": "r²SCAN+rVV10", "starting_structure": "a calculated one from the Alexandria database"}, "values": {"mean_charges_e": null}, "ground_state": {"method": "r²SCAN+rVV10", "program": "our DFT code", "energy_above_hull_meV_per_atom": 85, "magnetic_order": "ferromagnetic", "kind_of_order_is_decided_in_this_method": false}, "notes_on_the_results": {"notes": ["A run for this analysis departs from the ground state's: a moment differs by 0.78 μB. So one of the two isn't converged, or they are in different states. For that reason its figures, which follow, don't count as the crystal's values.", "Bader charges, in e, as each element's mean: Cs +0.58, Ge +0.09 and H −0.48.", "Where an element's atoms differ, their charges by site are: Cs1 +0.66 and Cs2 +0.54.", "The atoms' regions have mean volumes, in Å³, of: Cs 57.1, Ge 35.1 and H 13.3.", "The remaining notes are on the crystal's structure and ground state.", "The magnetic order is undecided, since a rougher run with opposed spins, which are slight within the atomic spheres, ended near or below parallel spins and wasn't followed up. DFT often gives a metal weak moments that the real one lacks, so this one's may not be real."]}, "run_times": {"this_property": ["Our DFT code, r²SCAN+rVV10 single point with Bader charges (18 atoms, 180 k-points, spin-polarised): 3.1 min on 16 vCPUs (Intel Xeon)."]}}